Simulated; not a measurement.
{"material": "amorphous SiO₂/largely crystalline HfO₂ with an oxide layer of 75% Rb and 25% Ge", "family": "dipole layers between amorphous silica and largely crystalline hafnia", "design": {"dopant": "Rb", "codopant": "Ge", "share": 25}, "added_cations_1e14_per_cm2": {"Ge": 1.81, "Rb": 5.44}, "method": "Learned potentials made this structure. NEP89 quenched the two films, and PET-MAD relaxed them, and then, with every mass set to 25 u, melted the middle of the stack at 5000 K, held it at 3200 K for 4.5 ps, cooled it to 1400 K in 9 ps and then to 100 K, and relaxed it. r²SCAN at 500 eV (PAW, Γ point, dipole correction) then relaxed it for up to 12 steps, towards 0.12 eV/Å. Atoms tagged 0 stayed where the potentials put them, and those tagged 2 moved as one body. The undoped stacks' and crystalline oxides' values were calculated beforehand in the DFT code, with the same PAW files. A threshold shift is the vacuum step of a blank, which is the same stack with a layer of HfO₂, less this stack's.", "check_against_measurements": "This method missed its check: for six elements, differences between mean shifts were 0.32 V off, where 0.25 was allowed and predicting no change gives 0.44. That supports a large change's direction, and not its size. The other quantities are unchecked. No measured shift was compared for Ge. No measured shift was compared for Rb.", "limits": "There is no silicon channel, gate metal or fixed charge, and the layer was put at the interface by hand. The potentials have no explicit long-range electrostatics. PET-MAD's energies favour large dipoles more than r²SCAN's do, so it probably exaggerates differences between layers. The slab's free faces can set its gap. The melt's height is fixed by an assumed volume for each oxide, which the added thickness mostly repeats.", "note": "This is one small glass. Its step scatters from glass to glass by 0.6 to 1.2 V, depending on the layer, so only the mean of many is a prediction. A state's shares are as the DFT code divides it among the atoms, and another division would give other shares.", "zero_of_the_shifts": "The blank only adds HfO₂ to HfO₂, which should shift nothing, yet its vacuum step lies 0.26 ± 0.05 V from that of the stack with no layer, for an unknown cause. So the zero of these shifts is unsure by about that much, and those from the blank were mostly more negative than the measured ones.", "threshold_shift_of_all_cells_V": {"mean": -1.638, "standard_error": 0.102, "cells": 123, "mean_from_the_stack_with_no_layer": -1.373}, "r2SCAN": {"vacuum_step_hafnia_less_silica_eV": -0.702, "slab_gap_eV": 3.112, "highest_filled_state_shares": {"O": 0.93, "Si": 0.02, "Hf": 0.01, "Rb": 0.01, "Ge": 0.03}, "lowest_empty_state_shares": {"O": 0.43, "Si": 0.0, "Hf": 0.56, "Rb": 0.0, "Ge": 0.0}, "threshold_shift_V": -0.958, "largest_force_left_eV_per_angstrom": 0.118, "dopants": {"Ge": {"effective_coordination_number": 3.91, "oxygen_bond_angstrom": 1.753, "share_of_its_oxygens_on_Si": 0.12, "share_of_its_oxygens_on_Hf": 0.75}, "Rb": {"effective_coordination_number": 5.6, "oxygen_bond_angstrom": 2.961, "share_of_its_oxygens_on_Si": 0.61, "share_of_its_oxygens_on_Hf": 0.36}}, "Si_O_Si_bridges": 46, "oxygens_on_one_Si": 4, "O_O_bonds": 0}, "structure_from_the_learned_potentials": {"cell_angstrom": [10.5, 10.5, 29.0], "elements": "O O O O O O Si O O O O Si O Si O O O O O O Si Si O O O Si O O Si Si O O Si O O O Si Si O O O Si O Si O Si O O O O O Si Si Si O O Si Si O Si O Si O Si O O O Si O O O Si O Hf Hf O O Hf O Hf Hf O O Hf O O Hf O O O O O Hf Hf Hf O O O O O O Hf O Hf O O O Hf O Hf O Hf Hf Hf O O Hf O O O O O O Hf O O O O O O O O Hf O O O Hf Hf O O Hf Hf O O Rb Rb Ge Rb O Ge O O Rb O O O Rb O Rb", "tags": "011100101001001010101011100101000010110010110100011001110010010011011101122211221122222221111111222122221222111221111121211112221121122121222111111111111111111", "positions_angstrom": [[5.513, 0.102, 5.433], [9.665, 0.759, 9.804], [10.441, 6.484, 12.002], [6.188, 6.902, 10.162], [1.048, 9.253, 6.196], [4.401, 6.578, 8.321], [4.318, 3.279, 9.571], [0.268, 1.223, 5.391], [5.764, 0.732, 12.654], [9.171, 1.807, 7.378], [7.974, 6.078, 5.263], [4.602, 1.559, 13.44], [6.774, 4.021, 6.242], [9.333, 6.546, 8.005], [8.072, 0.023, 11.861], [2.059, 8.61, 8.51], [9.698, 8.816, 10.828], [5.366, 3.629, 8.323], [9.284, 6.528, 9.612], [2.837, 3.448, 8.883], [5.131, 7.671, 9.228], [8.251, 4.642, 6.042], [4.786, 4.225, 10.798], [8.017, 7.008, 11.959], [4.773, 3.2, 13.306], [6.03, 10.327, 8.447], [4.247, 4.987, 6.279], [6.295, 0.049, 10.027], [10.263, 1.562, 8.53], [2.535, 8.762, 10.048], [8.074, 7.434, 7.45], [4.642, 2.486, 6.024], [9.298, 1.867, 5.758], [9.106, 3.44, 5.32], [0.074, 0.395, 12.409], [2.879, 0.58, 5.932], [6.518, 10.223, 11.633], [1.511, 6.155, 11.618], [4.71, 0.629, 7.906], [7.489, 8.835, 5.336], [3.209, 1.14, 12.682], [4.408, 0.924, 6.316], [1.882, 7.616, 10.943], [2.843, 1.225, 11.096], [7.22, 0.104, 7.393], [5.628, 4.241, 12.247], [5.75, 8.758, 8.21], [9.016, 5.047, 7.431], [2.831, 7.26, 6.376], [1.728, 2.412, 10.977], [2.335, 10.295, 10.541], [1.318, 0.357, 6.312], [1.547, 7.996, 7.102], [1.514, 3.552, 9.824], [2.377, 5.657, 12.802], [1.346, 5.031, 10.393], [7.268, 7.373, 6.017], [4.265, 6.544, 6.699], [6.084, 8.694, 12.086], [5.257, 3.793, 6.711], [1.049, 0.831, 7.849], [6.416, 7.112, 11.761], [5.643, 7.14, 6.057], [7.098, 10.354, 5.781], [4.156, 1.794, 10.274], [4.125, 8.501, 10.157], [0.276, 7.023, 7.385], [9.614, 10.42, 11.275], [7.102, 3.761, 12.193], [0.202, 3.07, 9.002], [8.124, 0.929, 5.119], [9.37, 7.257, 11.088], [2.188, 4.999, 20.123], [0.47, 2.042, 23.45], [0.47, 7.297, 23.448], [5.722, 3.195, 23.871], [9.429, 3.754, 16.456], [5.694, 3.815, 18.669], [9.224, 8.447, 23.873], [9.221, 9.882, 22.344], [0.63, 1.25, 19.768], [4.013, 2.681, 18.188], [2.215, 8.445, 23.874], [7.47, 7.298, 23.453], [7.469, 0.793, 21.863], [3.969, 0.793, 21.861], [2.22, 4.631, 22.351], [5.72, 8.446, 23.881], [9.22, 6.004, 23.822], [5.714, 4.985, 20.269], [4.082, 5.197, 18.237], [2.618, 9.728, 16.51], [5.885, 8.929, 18.405], [2.063, 8.966, 18.417], [7.298, 1.16, 19.748], [9.227, 7.536, 19.898], [7.473, 3.519, 22.057], [3.97, 6.044, 21.866], [0.473, 6.036, 21.869], [7.325, 2.504, 18.206], [0.472, 3.51, 22.059], [3.969, 7.295, 23.453], [5.717, 0.755, 23.818], [2.219, 9.88, 22.343], [5.672, 10.211, 20.203], [0.47, 8.76, 22.05], [2.223, 6.002, 23.823], [5.722, 4.635, 22.347], [0.229, 5.167, 18.18], [4.032, 1.168, 19.717], [0.152, 6.157, 15.267], [5.72, 9.883, 22.349], [9.224, 4.633, 22.35], [7.528, 6.386, 19.696], [7.462, 7.653, 17.976], [9.174, 1.896, 19.976], [2.324, 3.782, 18.455], [4.662, 0.236, 17.977], [2.218, 3.192, 23.879], [9.201, 4.87, 20.201], [3.97, 3.518, 22.062], [0.559, 7.731, 17.998], [2.133, 7.534, 19.997], [3.954, 6.518, 19.756], [5.803, 7.484, 19.928], [9.219, 0.752, 23.817], [3.971, 8.766, 22.064], [0.469, 0.786, 21.865], [7.406, 4.978, 18.254], [7.707, 10.132, 18.576], [7.469, 6.045, 21.869], [9.192, 9.169, 16.072], [9.234, 8.838, 17.893], [9.22, 3.194, 23.876], [5.718, 6.004, 23.821], [0.518, 2.669, 18.384], [7.47, 2.049, 23.446], [0.422, 6.433, 19.734], [7.469, 8.767, 22.062], [2.219, 0.75, 23.815], [3.969, 2.045, 23.447], [9.112, 3.602, 18.48], [2.381, 10.263, 20.03], [2.359, 2.302, 20.029], [7.976, 3.675, 9.773], [7.889, 6.723, 15.168], [0.294, 4.896, 16.357], [1.256, 3.149, 13.658], [5.63, 5.946, 12.615], [4.269, 10.285, 16.271], [1.895, 4.124, 16.458], [5.54, 9.09, 16.272], [0.767, 8.734, 14.29], [0.215, 10.2, 18.614], [4.493, 1.045, 14.992], [5.658, 2.344, 20.132], [8.311, 1.06, 14.911], [3.94, 8.08, 18.358], [3.491, 6.116, 15.213]]}, "structure_after_r2SCAN": {"cell_angstrom": [10.5, 10.5, 29.0], "elements": "O O O O O O Si O O O O Si O Si O O O O O O Si Si O O O Si O O Si Si O O Si O O O Si Si O O O Si O Si O Si O O O O O Si Si Si O O Si Si O Si O Si O Si O O O Si O O O Si O Hf Hf O O Hf O Hf Hf O O Hf O O Hf O O O O O Hf Hf Hf O O O O O O Hf O Hf O O O Hf O Hf O Hf Hf Hf O O Hf O O O O O O Hf O O O O O O O O Hf O O O Hf Hf O O Hf Hf O O Rb Rb Ge Rb O Ge O O Rb O O O Rb O Rb", "tags": "011100101001001010101011100101000010110010110100011001110010010011011101122211221122222221111111222122221222111221111121211112221121122121222111111111111111111", "positions_angstrom": [[5.513, 0.102, 5.433], [9.628, 0.75, 9.758], [10.441, 6.454, 11.953], [6.254, 6.987, 10.13], [1.048, 9.253, 6.196], [4.401, 6.578, 8.321], [4.317, 3.342, 9.561], [0.268, 1.223, 5.391], [5.854, 0.932, 12.517], [9.171, 1.807, 7.378], [7.974, 6.078, 5.263], [4.69, 1.79, 13.26], [6.774, 4.021, 6.242], [9.333, 6.546, 8.005], [8.13, 0.036, 11.846], [2.059, 8.61, 8.51], [9.802, 8.859, 10.831], [5.366, 3.629, 8.323], [9.274, 6.577, 9.605], [2.837, 3.448, 8.883], [5.131, 7.677, 9.22], [8.251, 4.642, 6.042], [4.79, 4.386, 10.693], [8.048, 7.17, 11.944], [4.794, 3.406, 13.113], [6.03, 10.327, 8.447], [4.247, 4.987, 6.279], [6.344, 0.108, 9.994], [10.263, 1.562, 8.53], [2.542, 8.782, 10.046], [8.074, 7.434, 7.45], [4.642, 2.486, 6.024], [9.298, 1.867, 5.758], [9.106, 3.44, 5.32], [0.142, 0.556, 12.288], [2.879, 0.58, 5.932], [6.571, 10.322, 11.593], [1.51, 6.153, 11.562], [4.71, 0.629, 7.906], [7.489, 8.835, 5.336], [3.283, 1.21, 12.641], [4.408, 0.924, 6.316], [1.877, 7.667, 10.972], [2.861, 1.28, 11.069], [7.22, 0.104, 7.393], [5.652, 4.442, 12.12], [5.75, 8.758, 8.21], [9.016, 5.047, 7.431], [2.831, 7.26, 6.376], [1.748, 2.467, 10.967], [2.383, 10.335, 10.516], [1.318, 0.357, 6.312], [1.547, 7.996, 7.102], [1.509, 3.586, 9.803], [2.419, 5.58, 12.671], [1.322, 5.096, 10.276], [7.268, 7.373, 6.017], [4.265, 6.544, 6.699], [6.078, 8.821, 12.054], [5.257, 3.793, 6.711], [1.049, 0.831, 7.849], [6.455, 7.254, 11.718], [5.643, 7.14, 6.057], [7.098, 10.354, 5.781], [4.192, 1.868, 10.285], [4.126, 8.494, 10.158], [0.276, 7.023, 7.385], [9.658, 10.464, 11.24], [7.136, 3.99, 12.064], [0.206, 3.064, 8.994], [8.124, 0.929, 5.119], [9.414, 7.309, 11.074], [2.509, 5.516, 19.639], [0.795, 2.587, 22.978], [0.795, 7.842, 22.976], [6.048, 3.74, 23.4], [9.758, 4.255, 15.963], [6.013, 4.315, 18.182], [9.549, 8.992, 23.401], [9.546, 10.427, 21.872], [0.948, 1.772, 19.302], [4.337, 3.162, 17.706], [2.54, 8.99, 23.402], [7.795, 7.844, 22.981], [7.794, 1.338, 21.392], [4.294, 1.338, 21.39], [2.545, 5.176, 21.879], [6.046, 8.991, 23.409], [9.546, 6.55, 23.35], [6.041, 5.496, 19.782], [4.403, 5.692, 17.758], [2.858, 10.104, 16.116], [6.21, 9.407, 18.024], [2.351, 9.442, 18.052], [7.618, 1.683, 19.272], [9.538, 8.039, 19.473], [7.798, 4.064, 21.585], [4.295, 6.589, 21.394], [0.798, 6.581, 21.397], [7.636, 2.988, 17.696], [0.797, 4.055, 21.587], [4.294, 7.84, 22.981], [6.042, 1.3, 23.346], [2.544, 10.425, 21.871], [6.013, 10.74, 19.757], [0.795, 9.305, 21.578], [2.548, 6.548, 23.351], [6.047, 5.18, 21.875], [0.508, 5.659, 17.722], [4.344, 1.694, 19.272], [0.452, 6.741, 14.92], [6.045, 10.428, 21.877], [9.549, 5.178, 21.878], [7.848, 6.871, 19.239], [7.784, 8.146, 17.565], [9.492, 2.426, 19.477], [2.66, 4.276, 17.984], [4.908, 0.659, 17.594], [2.543, 3.737, 23.408], [9.512, 5.376, 19.726], [4.296, 4.063, 21.59], [0.864, 8.22, 17.58], [2.437, 8.038, 19.59], [4.266, 7.008, 19.294], [6.123, 7.984, 19.51], [9.544, 1.297, 23.345], [4.296, 9.312, 21.592], [0.794, 1.331, 21.393], [7.729, 5.474, 17.763], [8.017, 10.639, 18.119], [7.794, 6.59, 21.397], [9.458, 9.645, 15.657], [9.544, 9.335, 17.471], [9.546, 3.739, 23.404], [6.043, 6.549, 23.349], [0.848, 3.158, 17.89], [7.796, 2.594, 22.974], [0.724, 6.932, 19.278], [7.794, 9.312, 21.59], [2.544, 1.295, 23.343], [4.294, 2.59, 22.975], [9.431, 4.096, 17.99], [2.686, 10.796, 19.604], [2.677, 2.83, 19.564], [7.982, 3.607, 9.721], [8.193, 7.047, 14.941], [0.622, 5.412, 15.91], [1.219, 3.067, 13.699], [5.626, 6.112, 12.542], [4.512, 10.61, 15.95], [2.212, 4.629, 16.01], [5.846, 9.495, 15.895], [1.095, 9.167, 14.022], [0.527, 10.689, 18.197], [4.717, 1.46, 14.836], [5.984, 2.867, 19.649], [8.176, 1.381, 14.718], [4.245, 8.561, 17.95], [3.73, 6.615, 14.82]]}, "run_times": ["melt and quench of 2 cells with the learned potential PET-MAD, 64 runs (159 atoms): 2,054 to 6,371 s each on 4 vCPUs (AMD EPYC, Intel Xeon).", "r²SCAN relaxation, 125 runs (159 atoms): 105 to 773 s each on 16 vCPUs (AMD EPYC, Intel Xeon).", "HSE06 single point, 4 runs (159 atoms): 440 to 1,208 s each on 16 vCPUs (AMD EPYC, Intel Xeon)."]}